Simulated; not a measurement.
{"formula": "Ti2PdSn", "space_group": "I4/mmm", "property": "electric field gradients and quadrupole couplings", "method": {"name": "r²SCAN", "program": "our DFT code", "known_error": "In our tests on 74 crystals, none a known magnet or with a U, 83 quadrupole couplings lay typically 10% from the measured ones, but small ones can be far off, and in four salts with nearly degenerate d orbitals Fe's Mössbauer splittings were mostly 1.6 to 3 times too large."}, "notes": ["The gradients are for atoms at rest. Vzz is the tensor's principal value of largest size. A coupling is the size of eQVzz/h, for the isotope's tabulated quadrupole moment Q (Stone, IAEA, INDC(NDS)-0833, 2021).", "Spin–orbit coupling is left out, which can move the gradients at and beside Sn. In our tests it moved some heavy elements' by next to nothing, and Bi's in Bi₂Se₃ by over half.", "The gradient at Pd is what is left of large parts that cancel. In our repeats of gradients over 0.3 × 10²¹ V/m² that passed our other checks, our DFT code's and VASP's sizes differed by over a quarter at 3 of 36 sites of Pd and 12 of 55 of Pt.", "The gradients are those of the magnetic state, whose order, uneven filling of the orbitals or slight distortion can give a site a gradient or an asymmetry that the structure's symmetry forbids. Where it makes a site's atoms differ, the largest is given. An NQR line leaves out the hyperfine field of that order, which would split it.", "The remaining notes are on the crystal's structure and ground state.", "r²SCAN can give a metal moments that are too large, or that the real one lacks, and can choose the wrong order."], "caution": "Some of these results are doubtful; see the notes after them.", "structure": {"cell": {"a": 4.029, "c": 8.501}, "sites": [["Ti", "4d", 0, 0.5, 0.25], ["Pd", "2a", 0, 0, 0], ["Sn", "2b", 0, 0, 0.5]], "relaxed_in": "r²SCAN", "starting_structure": "a calculated one from the Alexandria database"}, "values": {"sites": {"Ti": {"Vzz_1e21_V_per_m2": 1.13, "asymmetry": 0.0, "Vzz_axis": "along c", "isotope": "49Ti", "quadrupole_coupling_size_MHz": 6.76, "highest_NQR_line_MHz": 1.45}, "Pd": {"Vzz_1e21_V_per_m2": -9.11, "asymmetry": 0.0, "isotope": "105Pd", "quadrupole_coupling_size_MHz": 145, "highest_NQR_line_MHz": 43.6}, "Sn": {"Vzz_1e21_V_per_m2": -12.0, "asymmetry": 0.0}}}, "ground_state": {"method": "r²SCAN", "program": "our DFT code", "energy_above_hull_meV_per_atom": 5, "magnetic_order": "ferromagnetic"}, "notes_on_the_results": {"notes": ["At Pd and Sn, a coarser mesh of k-points may change the gradient by up to a quarter, or by 0.04 × 10²¹ V/m² where it is small."]}, "run_times": {"this_property": ["Our DFT code, r²SCAN single point with electric field gradients, 2 runs (4 atoms, spin-polarised): 38 s (6,400 k-points) and 72 s (16,000 k-points) on 16 vCPUs (AMD EPYC)."]}}